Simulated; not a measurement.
{"formula": "KScIn2Cl6", "space_group": "R-3", "property": "band gap under pressure", "method": {"name": "r²SCAN+rVV10, from cells of slightly less and more volume with the shape and atoms relaxed, at 0 K", "program": "dft", "known_error": "In our tests of r²SCAN on nine mostly stiff crystals without moments, the gap's dE/d ln V was on average 1.0 eV from the measured one and its dE/dP 7 meV per GPa, though a soft crystal's error per GPa can be many times that."}, "notes": ["The remaining notes are on the crystal's structure and ground state.", "The gap of a halide in r²SCAN+rVV10 is typically 25 to 35% too narrow, by our tests."], "caution": "Some of these results are doubtful; see the notes after them.", "values": {"gap_slope_with_pressure_meV_per_GPa": -31.7, "gap_slope_with_log_volume_eV": 0.5, "least_direct_gap_slope_with_log_volume_eV": 0.83, "hydrostatic_bulk_modulus_GPa": 15.8}, "structure": {"cell": {"a": 7.92, "c": 16.117}, "sites": [["K", "3a", 0, 0, 0], ["Sc", "3b", 0, 0, 0.5], ["In", "6c", 0, 0, 0.2641], ["Cl", "18f", 0.0423, 0.2711, 0.5913]], "relaxed_in": "r²SCAN+rVV10", "starting_structure": "a calculated one from the Alexandria database"}, "ground_state": {"method": "r²SCAN+rVV10", "program": "dft", "energy_above_hull_meV_per_atom": 16, "band_gap_eV": 3.24, "magnetic_order": "none"}, "notes_on_the_results": {"notes": ["With 2% less and more volume (steps of 0.02 in ln V), and the shape and atoms relaxed, the pressure changes by +0.34 and −0.30 GPa, which is a bulk modulus of 15.8 GPa. Each 1% of volume changes a by 0.21% and c by 0.57%.", "The r²SCAN+rVV10 gap changes by −9 meV when squeezed and by +11 meV when stretched, so dE/d ln V is 0.50 eV and dE/dP is −31.7 meV per GPa.", "The least direct gap changes by −15 meV when squeezed and by +18 meV when stretched, so its dE/d ln V is 0.83 eV and its dE/dP is −52.9 meV per GPa.", "A slope of under 1 eV in the volume is within the method's error, so even its sign is unsure.", "The remaining notes are on the crystal's structure and ground state.", "The crystal's relaxation moved far from the starting structure.", "The crystal's relaxation began in space group R3 with 10 atoms in the primitive cell, and ended within 0.03 Å of the higher symmetry of space group R-3."]}, "run_times": {"this_property": ["r²SCAN+rVV10 relaxation in a fixed cell, 5 runs (10 atoms, 162 k-points): from 5 s (1 step) to 9 s (3 steps) on 16 vCPUs (AMD EPYC), summing to 36 s.", "r²SCAN+rVV10 single point with band energies, 3 runs (10 atoms, 50 k-points): from 6 s (bands at 14 k-points) to 10 s (bands at 39 k-points) on 4 vCPUs (AMD EPYC), summing to 23 s.", "Together these used 11 vCPU-minutes."]}}